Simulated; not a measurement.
{"formula": "Ra2CuHgO4", "space_group": "P4/mmm", "property": "relaxed structure and formation energy", "method": {"name": "r²SCAN", "program": "dft", "known_error": "On oxides and halides in our tests, it missed measured formation enthalpies by 0.07 eV per atom and volumes by 1% on average."}, "notes": ["One compound that might be among its lowest competing phases, Ra₈Cu₄Hg₄O₁₇ (structure by analogy, space group C2/m, with 33 atoms in its primitive cell), went uncalculated, so the energy above the hull may be too low.", "A learned potential took the relaxation's first steps, and DFT finished it. No distortion of lower symmetry was looked for, except any that an order of spins or orbitals brings, so the crystal may be unstable against one.", "The values with spin–orbit coupling rest on a further run, with no atom moved and the spins started along c. All the others leave it out.", "The hull is built from a list of measured and predicted phases of these elements, in the same method. Most of those were relaxed by a learned potential and then loosely by DFT, which in a few left the potential's cell as it was.", "In our tests the cohesive energies of 22 transition metals missed by 0.4 eV per atom on average, and a compound carries its elements' errors in proportion.", "A label such as O1 counts that element's sites, in the structure's order.", "The formation energy is relative to bcc Ra, fcc Cu, solid Hg and O₂ molecules.", "Our list of phases has no other structure of this formula, so none was compared.", "Nearly all the compounds of Ra from which the hull is built are copies of like elements' compounds, so a missing competing phase is likelier than usual.", "r²SCAN binds monovalent Cu in oxides too weakly against divalent Cu and the metal, by about 0.1 eV for each Cu atom in our test against measurement. So it makes Cu₂O unstable against CuO and Cu, though the real one is stable.", "Radium has no stable isotope, so this crystal is radioactive.", "Its gap is called direct or indirect in the zone of the magnetic cell, which is twice as large as the crystal's primitive cell and folds its bands.", "r²SCAN can choose the wrong magnetic order, or give one to a crystal that really has none."], "caution": "Some of these results are doubtful; see the notes after them.", "values": {"formation_energy_eV_per_atom": -1.725, "energy_above_hull_meV_per_atom": 0, "cohesive_energy_eV_per_atom": 4.06, "band_gap_eV": 0.29, "gap_is_direct": false, "least_direct_gap_eV": 1.19, "density_g_per_cm3": 8.42, "volume_Å3_per_atom": 19.23, "magnetic_order": "antiferromagnetic", "kind_of_order_is_decided_in_this_method": true, "net_moment_μB_per_formula_unit": 0.0, "formation_energy_with_spin_orbit_eV_per_atom": -1.733, "band_gap_with_spin_orbit_eV": 0.28, "dimensions_of_bonding": 3, "is_polar": false, "nearest_neighbours_Å": {"Cu–O": 1.97, "Hg–O": 1.97, "Ra–O": 2.79}, "neighbours": {"Ra": "8 O (4 at 2.79 and 4 at 2.96 Å)", "Cu": "4 O at 1.97 Å [CuO₄ square]", "Hg": "2 O at 1.97 Å (180° apart)", "O1": "2 Cu at 1.97 Å (180° apart) and 4 Ra at 2.79 Å", "O2": "1 Hg at 1.97 Å and 4 Ra at 2.96 Å"}, "shortest_distances_of_other_pairs_Å": {"Ra–Cu": 3.42, "Ra–Ra": 3.95, "Cu–Cu": 3.95, "Hg–Hg": 3.95}, "lowest_mixture_of_other_formulas": [{"formula": "RaCuO2", "space_group": "Cmcm", "share_of_atoms": 0.5, "formation_energy_eV_per_atom": -1.75, "structure_is_by_analogy": true}, {"formula": "RaHgO2", "space_group": "R-3m", "share_of_atoms": 0.5, "formation_energy_eV_per_atom": -1.68, "structure_is_by_analogy": true}], "energy_above_that_mixture_meV_per_atom": -10}, "structure": {"cell": {"a": 3.948, "c": 9.866}, "sites": [["Ra", "2g", 0, 0, 0.2001], ["Cu", "1c", 0.5, 0.5, 0], ["Hg", "1d", 0.5, 0.5, 0.5], ["O", "2f", 0, 0.5, 0], ["O", "2h", 0.5, 0.5, 0.2999]], "relaxed_in": "r²SCAN", "before_relaxation": {"source": "a guess, made by putting other elements into another crystal's structure, with its cell estimated from like compounds, by learned potentials and a fit to DFT's volumes", "space_group": "P4/mmm", "cell": {"a": 4.006, "c": 9.594}, "sites": [["Ra", "2g", 0, 0, 0.2004], ["Cu", "1c", 0.5, 0.5, 0], ["Hg", "1d", 0.5, 0.5, 0.5], ["O", "2f", 0, 0.5, 0], ["O", "2h", 0.5, 0.5, 0.2912]]}}, "notes_on_the_results": {"notes": ["Through its 8 O, Ra shares faces with 5 Ra, edges with 4 Cu, and corners with 8 Ra. Through its 4 O, Cu shares edges with 8 Ra, and corners with 4 Cu (Cu–O–Cu 180°). That count leaves out Hg.", "The relaxed crystal is itself among the listed phases, one built by analogy with a form of Ba₂CuHgO₄.", "Without a U, the gap in r²SCAN of a compound with moments on an open d shell can be several times too narrow."]}, "run_times": {"relaxation_and_ground_state": ["The learned potential PET-MAD, first guess at the structure, which DFT may not use (8 atoms): 10 s on 4 vCPUs (Intel Xeon).", "r²SCAN single point, 18 runs: from 14 s (8 atoms, 196 k-points, light settings) to 4.3 min (8 atoms, 588 k-points, spin-polarised) on 4 vCPUs, summing to 22 min.", "r²SCAN single point, 2 runs (16 atoms, spin-polarised, light settings): 17 s (108 k-points) and 22 s (128 k-points) on 16 vCPUs (AMD EPYC).", "r²SCAN relaxation, 6 runs (spin-polarised): from 25 s (8 atoms, 256 k-points, 5 steps) to 79 s (8 atoms, 256 k-points, 7 steps) on 16 vCPUs, summing to 4.8 min.", "r²SCAN single point with band energies, 3 runs (16 atoms, 147 k-points, spin-polarised): from 18 s (bands at 15 k-points) to 44 s (bands at 60 k-points) on 16 vCPUs, summing to 92 s.", "r²SCAN single point with band energies (16 atoms, 75 k-points, bands at 11 k-points, spin-polarised): 94 s on 4 vCPUs (Intel Xeon).", "r²SCAN+SOC single point with band energies (16 atoms, 75 k-points, bands at 11 k-points): 2.7 min on 16 vCPUs (Intel Xeon).", "Together these used 4.2 vCPU-hours."]}}